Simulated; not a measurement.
{"formula": "ZrGeTe4", "space_group": "Cmc2_1", "property": "the gap in a hybrid made for molecules, with unscreened exchange at long range", "method": {"name": "a long-range corrected hybrid, starting from the crystal as relaxed in r²SCAN+rVV10", "program": "dft", "settings": {"hybrid": "CAM-B3LYP"}, "run_in": "CAM-B3LYP", "as_run": ["The DFT code calculated the crystal as relaxed in r²SCAN+rVV10, with no atom moved, in CAM-B3LYP, which has 19% exact exchange at short range and 65% at long range, with parameters fitted to molecules."], "in_general": "CAM-B3LYP (Yanai et al., 2004) and LC-ωPBE (Vydrov and Scuseria, 2006) lack a crystal's screening. Spin–orbit coupling and zero-point motion are left out. Allowing for those, in our tests CAM-B3LYP's gaps were 1 to 3 eV too wide in semiconductors and main-group oxides, and LC-ωPBE's 4 to 5, reaching 5 and 7 with partly filled d shells. CAM-B3LYP was within about 1 eV in alkali halides and alkaline-earth fluorides. The DFT code gives the levels and the moments. Our own scripts find the band edges, taking levels between the k-mesh's points from a like hybrid of shorter range.", "caveats": ["Spin–orbit coupling, which is left out, may narrow this gap. In our tests on 257 tellurides, pooled over methods from PBE and r²SCAN to hybrids and G₀W₀, it took 0.2 eV off the gap in the median, and up to 0.6."]}, "notes": ["The DFT code calculated the crystal as relaxed in r²SCAN+rVV10, with no atom moved, in CAM-B3LYP, which has 19% exact exchange at short range and 65% at long range, with parameters fitted to molecules."], "structure": {"cell": {"a": 4.007, "b": 16.194, "c": 11.078}, "sites": [["Zr", "4a", 0, 0.1529, 0], ["Ge", "4a", 0, 0.2716, 0.1911], ["Te", "4a", 0, 0.1208, 0.7264], ["Te", "4a", 0, 0.2217, 0.4233], ["Te", "4a", 0, 0.3994, 0.6859], ["Te", "4a", 0, 0.4815, 0.4698]], "relaxed_in": "r²SCAN+rVV10", "starting_structure": "a measured one from the Crystallography Open Database"}, "values": {"band_gap_by_CAM-B3LYP_in_eV": 3.15}, "notes_on_the_results": {"notes": ["Band gap (CAM-B3LYP): 3.15 eV, indirect, from the zone-boundary point k = (0, 1, 0) to the zone-boundary point k = (0, 0, 0.5). The least direct gap is 3.23 eV, at the zone-boundary point k = (0, 1, 0). Spin–orbit coupling, which is left out, may narrow this gap. In our tests on 257 tellurides, pooled over methods from PBE and r²SCAN to hybrids and G₀W₀, it took 0.2 eV off the gap in the median, and up to 0.6. r²SCAN+rVV10's own gap is 0.46 eV, and its least direct gap is 0.55 eV. Here k is in the reciprocal axes of the conventional cell."]}, "run_times": {"this_calculation": ["CAM-B3LYP single point (12 atoms, 81 k-points): 95 s on 32 vCPUs (AMD EPYC).", "The DFT code, double-range-separated hybrid single point with band energies (12 atoms, 81 k-points, bands at 5 k-points): 2.1 min on 32 vCPUs (AMD EPYC).", "Together these used 2.0 vCPU-hours."]}}